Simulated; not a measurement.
{"formula": "Sr2BiScO6", "space_group": "P2_1/c", "property": "lattice thermal conductivity", "of": {"temperature_K": 600}, "method": {"name": "the phonons' Boltzmann equation with three-phonon, four-phonon and isotope scattering, and wave-like tunnelling between branches, on forces from r²SCAN", "program": "The DFT code, phono3py 4.13 and FourPhonon 1.3, with our own scripts for the force constants", "known_error": "In our test of r²SCAN near 300 K on 7 crystals with such strongly damped phonons, it was typically a factor of 1.4 from the measured value, and mostly too low."}, "notes": ["The crystal is taken as perfectly ordered, and any mixing of its elements on one kind of site, as in a solid solution, would usually lower the conductivity, and greatly if their masses differ widely.", "The conductivity is a mean over directions, for the perfect lattice as it is at 0 K, whether or not that survives to this temperature.", "The force constants were fitted to the forces in 70 randomly displaced supercells, with Born charges found by perturbation theory with r²SCAN.", "The strongest bonds set the cubic forces' share, which says little of a loosely held atom.", "The carriers' medians are weighted by the heat that each mode carries, and that of the free path needn't be the product of the other two. These medians follow whichever modes still carry the heat, so more scattering can raise them.", "Branches are counted from the lowest at each wavevector.", "The phonons' mesh has 405 wavevectors, and a listed mode's share of the heat is that of all its equivalent wavevectors together. The modes nearest Γ also stand for the longer waves that the mesh misses, so their shares, and those of the lowest frequencies, depend on the mesh. The four-phonon rates are sampled at random, so the lifetime and share of a mode that is scattered mostly that way can be far off.", "Tunnelling between branches is in the conductivity, and is left out of the shares of the heat and of the medians.", "Wavevectors q are in the reciprocal axes of the conventional cell.", "The vibrations are calculated without spin–orbit coupling, which can shift them with such heavy atoms.", "The remaining notes are on the crystal's structure and ground state.", "The gap in r²SCAN is typically 20 to 30% too narrow, by our tests."], "caution": "Some of these results are doubtful; see the notes after them.", "structure": {"cell": {"a": 5.785, "b": 5.827, "c": 10.029, "beta": 125.2}, "sites": [["Sr", "4e", 0.2574, 0.0331, 0.7502], ["Bi", "2a", 0, 0, 0], ["Sc", "2d", 0.5, 0, 0.5], ["O", "4e", 0.1755, 0.0186, 0.2499], ["O", "4e", 0.252, 0.714, 0.0393], ["O", "4e", 0.3254, 0.2139, 0.0393]], "relaxed_in": "r²SCAN", "starting_structure": "a calculated one from the Alexandria database"}, "values": {"conductivity_W_per_m_K": 2.0, "conductivity_by_axis_W_per_m_K": {"a": 2.0, "b": 1.9, "c": 2.1}, "isotopically_pure_conductivity_W_per_m_K": 2.0, "conductivity_in_100_nm_grains_W_per_m_K": 1.7, "conductivity_by_axis_within_one_100_nm_grain_W_per_m_K": {"a": 1.7, "b": 1.6, "c": 1.8}, "frequency_below_which_heat_is_carried_in_100_nm_grains_cm-1": {"50%": 61, "90%": 248}, "percent_of_heat_by_the_lowest_three_branches_in_100_nm_grains": 71, "lattice_thermal_diffusivity_mm2_per_s": 0.72, "isochoric_heat_capacity_MJ_per_m3_K": 2.84, "heat_carriers": {"median_free_path_nm": 25, "median_speed_km_per_s": 3.1, "median_lifetime_ps": 5.7, "percent_of_heat_capacity_that_carries_half_the_heat": 0.27}, "frequency_below_which_heat_is_carried_cm-1": {"50%": 52, "90%": 173}, "percent_of_heat_by_frequency_cm-1": {"0 to 50": 44, "50 to 100": 37, "100 to 150": 6, "150 to 200": 3, "200 to 250": 1, "250 to 300": 2, "300 to 350": 3, "over 350": 3}, "percent_of_heat_by_branch": {"1": 25, "2": 23, "3": 29, "4": 2, "5": 2, "6": 1, "7 to 60": 18}, "modes_that_carry_the_most_heat": [{"branch": 3, "at": "q = (1/9, 0, 0)", "equivalent_wavevectors": 2, "frequency_cm-1": 48, "speed_km_per_s": 6.0, "lifetime_ps": 12, "percent_of_heat": 4.4}, {"branch": 3, "at": "q = (0, 1/9, 1/5)", "equivalent_wavevectors": 4, "frequency_cm-1": 63, "speed_km_per_s": 5.7, "lifetime_ps": 7.8, "percent_of_heat": 4.1}, {"branch": 3, "at": "q = (0, 1/9, 0)", "equivalent_wavevectors": 2, "frequency_cm-1": 38, "speed_km_per_s": 5.7, "lifetime_ps": 15, "percent_of_heat": 3.9}, {"branch": 3, "at": "q = (1/9, 0, −1/5)", "equivalent_wavevectors": 2, "frequency_cm-1": 44, "speed_km_per_s": 5.8, "lifetime_ps": 12, "percent_of_heat": 3.9}, {"branch": 3, "at": "q = (1/9, 1/9, −1/5)", "equivalent_wavevectors": 4, "frequency_cm-1": 58, "speed_km_per_s": 5.6, "lifetime_ps": 6.0, "percent_of_heat": 3.0}, {"branch": 3, "at": "q = (1/9, 1/9, 0)", "equivalent_wavevectors": 4, "frequency_cm-1": 61, "speed_km_per_s": 5.6, "lifetime_ps": 5.7, "percent_of_heat": 2.9}, {"branch": 3, "at": "q = (0, 0, 1/5)", "equivalent_wavevectors": 2, "frequency_cm-1": 51, "speed_km_per_s": 5.9, "lifetime_ps": 7.9, "percent_of_heat": 2.7}, {"branch": 2, "at": "q = (0, 1/9, 0)", "equivalent_wavevectors": 2, "frequency_cm-1": 23, "speed_km_per_s": 3.6, "lifetime_ps": 24, "percent_of_heat": 2.6}], "heat_capacity_weighted_anharmonic_linewidth_percent_of_frequency": 6.5, "cubic_forces_at_classical_thermal_displacements_percent_of_harmonic": 22, "four_phonon_percent_of_heat_carrying_phonons_scattering": 15, "tunnelling_percent_of_conductivity": 29}, "ground_state": {"method": "r²SCAN", "program": "dft", "energy_above_hull_meV_per_atom": 0, "magnetic_order": "none"}, "notes_on_the_results": {"notes": ["The conductivity would be 14% higher without four-phonon scattering, and unchanged in the relaxation-time approximation.", "Our own correction for the longest sound waves, which phono3py's mesh samples poorly, gives 14% of the conductivity.", "The grains' walls are taken to scatter every phonon. The conductivity in grains includes 0.59 W/(m K) of tunnelling, which was calculated again with the walls' scattering added to the modes' widths. The values by axis within one grain include tunnelling.", "Tunnelling isn't calculated again for the mean values without four-phonon scattering and with one isotope of each element, but is held at 0.59 W/(m K).", "By the fitted force constants, the lowest optical mode at Γ is 86 cm⁻¹, with 47% of its kinetic energy on Sr, 38% on Bi and 13% on O; and the lowest mode of the waves that double the cell, at q = (0, 0, 1/2), is 65 cm⁻¹, moving the atoms mostly along a, with 41% of its kinetic energy on Bi, 36% on Sr and 16% on O. A mode can be low because its atoms are heavy, so these shares needn't show which atom is held most loosely.", "At 600 K its phonons are strongly damped. Heat then also shifts their frequencies, which is left out, and can change the value by a third or more.", "A separate calculation of its harmonic spectrum, by frozen waves, found no imaginary mode at its own wavevectors."]}, "run_times": {"this_property": ["Drawing of randomly displaced supercells: 2 s on 4 vCPUs (AMD EPYC).", "r²SCAN single point, 74 runs: from 7 s (80 atoms, 4 k-points) to 33 s (100 atoms, 4 k-points) on 16 vCPUs, summing to 19 min.", "r²SCAN DFPT permittivity and Born charges with their ground state (20 atoms, 60 k-points, further k-points of its own for the field's response): 74 s on 4 vCPUs (Intel Xeon 6975P-C).", "phono3py and FourPhonon, phonon Boltzmann transport with three-phonon scattering and randomly sampled four-phonon processes, after a fit of force constants to given forces (20 atoms, 405 three-phonon q-points): 7.0 min on 16 vCPUs (Intel Xeon).", "Together these used 7.1 vCPU-hours."]}}